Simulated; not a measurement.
{"formula": "HgIn2Te2", "space_group": "P2_1/m", "property": "lattice thermal conductivity", "of": {"temperature_K": 300}, "method": {"name": "the phonons' Boltzmann equation by relaxation times, with three-phonon and isotope scattering but none by electrons, and wave-like tunnelling between branches, on forces from r²SCAN+rVV10", "program": "The DFT code and phono3py 4.13, with our own scripts for the force constants", "known_error": "In our tests near 300 K, some in PBEsol, crystals that were too anharmonic for this method or had imaginary modes came out at 0.3 to 4 times the measured value."}, "notes": ["The crystal is taken as perfectly ordered, and any mixing of its elements on one kind of site, as in a solid solution, would usually lower the conductivity, and greatly if their masses differ widely.", "An element's sites are numbered in the order in which the structure lists them.", "The supercells' electrons are smeared by 0.2 eV, which weakens any anomaly that comes from the Fermi surface.", "Wavevectors q are in the reciprocal axes of the conventional cell.", "The values leave out spin–orbit coupling."], "caution": "Some of these results are doubtful; see the notes after them.", "structure": {"cell": {"a": 6.159, "b": 4.251, "c": 11.544, "beta": 94.18}, "sites": [["Hg", "2e", 0.2003, 0.25, 0.0392], ["In", "2e", 0.738, 0.25, 0.3929], ["In", "2e", 0.7892, 0.25, 0.7873], ["Te", "2e", 0.2378, 0.25, 0.4047], ["Te", "2e", 0.2904, 0.25, 0.788]], "relaxed_in": "r²SCAN+rVV10", "starting_structure": "a calculated one from the Alexandria database"}, "values": {"conductivity_W_per_m_K": null}, "ground_state": {"method": "r²SCAN+rVV10", "program": "dft", "energy_above_hull_meV_per_atom": 86, "magnetic_order": "none"}, "notes_on_the_results": {"notes": ["The conductivity isn't settled, since the fitted force constants give imaginary phonons, among them one of 5i cm⁻¹ at q = (0, 0, 1/2) (in the Brillouin zone of P2_1/m), moving the atoms mostly along b, with 41% of its kinetic energy on Te (23% on Te2 and 18% on Te1), 36% on In (20% on In1 and 16% on In2) and 23% on Hg, which may be the fit's error or a real instability.", "With the imaginary modes simply left out, phono3py gives 0.64 W/(m K) at 300 K, as a mean over directions, with principal values from 0.43 to 1.0. That is by relaxation times and tunnelling, and without four-phonon scattering. It may be far off, and counts as no value. In our test in DFT, five real crystals with modes of up to 110i cm⁻¹ came out at 0.3 to 1.9 times their measured conductivities.", "In r²SCAN+rVV10 the crystal has no gap, or one of under 0.1 eV. Heat that electrons carry, which is most of a good metal's, is left out, and so is their scattering of phonons. In our test, InAs, InSb and black phosphorus, whose calculated gaps are under 0.1 eV, came within 13% of their measured conductivities. Cu, TiC and θ-TaN came within 15% of the lattice's part in published calculations that have that scattering, but W was 4 times as high. Al was about 2 to 3.5 times as high as published even without it. TiN, HfN, TaC and NbC, which were checked for their high values, were 4 to 9 times as high as published lattice parts.", "Its harmonic spectrum, by frozen waves, leaves it unsettled whether any mode is imaginary. The lowest came out at 5i cm⁻¹ at q = (0, 0, 1/2)."]}, "run_times": {"this_property": ["Drawing of randomly displaced supercells: 1 s on 4 vCPUs (AMD EPYC).", "r²SCAN+rVV10 single point, 146 runs: from 16 s (30 atoms, 16 k-points) to 71 s (50 atoms, 36 k-points) on 16 vCPUs (AMD EPYC), summing to 72 min.", "phono3py, harmonic phonons, after a fit of force constants to given forces (10 atoms, 935 q-points): 56 s on 16 vCPUs (AMD EPYC).", "phono3py, phonon Boltzmann transport by relaxation times with three-phonon scattering, after a fit of force constants to given forces (10 atoms, 935 q-points): 5.2 min on 16 vCPUs (AMD EPYC).", "Together these used 21 vCPU-hours."]}}